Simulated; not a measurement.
{"formula": "NiIn3Sn", "space_group": "C2/m", "property": "plasma frequency and Fermi velocity", "method": {"name": "r²SCAN", "program": "The DFT code and BoltzTraP2 26.3.1", "known_error": "In our tests on 28 metals, its plasma frequencies missed the measured ones by 13% in the median and were mostly too high, most of all in the magnets Fe and FeSn, at 1.7 and 2.6 times the measured."}, "notes": ["BoltzTraP2 interpolated the bands from 14840 irreducible k-points. The sums over the Fermi surface are at 300 K, without spin–orbit coupling. The plasma frequency is Drude's, unscreened. All electrons are taken to have one mean free path λ, which isn't calculated. Correlations that make electrons heavier are left out.", "The remaining notes are on the crystal's structure and ground state.", "r²SCAN puts grey tin, the reference for Sn, about 0.1 eV per atom too far below white tin, the metal (against the real difference in Mehl et al., arXiv:2010.07168). So a metal's formation energy can be about 0.1 eV too high for each Sn atom, as our fit to measured intermetallics also finds, with a wide scatter. That changes its energy above the hull only where elemental Sn is a competing phase."], "values": {"plasma_frequency_eV": 5.68, "rms_fermi_velocity_1e5_m_per_s": 7.96, "resistivity_times_mean_free_path_1e-16_ohm_m2": 12.8, "lowest_plasma_frequency_eV": 5.48, "highest_plasma_frequency_eV": 5.89, "resistivity_times_mean_free_path_along_best_axis_1e-16_ohm_m2": 12.1, "resistivity_times_mean_free_path_along_worst_axis_1e-16_ohm_m2": 13.6}, "structure": {"cell": {"a": 10.578, "b": 8.224, "c": 6.61, "beta": 128.07}, "sites": [["Ni", "4i", 0.2421, 0, 0.1212], ["In", "4i", 0.4519, 0, 0.6676], ["In", "8j", 0.2436, 0.3065, 0.2122], ["Sn", "4i", 0.0588, 0, 0.2761]], "relaxed_in": "r²SCAN", "starting_structure": "a calculated one from the Alexandria database"}, "ground_state": {"method": "r²SCAN", "program": "dft", "energy_above_hull_meV_per_atom": 102, "magnetic_order": "none"}, "notes_on_the_results": {"notes": ["The plasma frequency is 5.89 eV at 10° from c, 5.67 along b and 5.48 at 10° from the normal to the bc plane, with a root mean square of 5.68. On their own k-mesh, these sums have 0.44 states per eV and atom at the Fermi level.", "The resistivity times λ is 12.1 × 10⁻¹⁶ Ω m² at 3° from c, 12.9 along b and 13.6 at 3° from the normal to the bc plane, with a harmonic mean of 12.8."]}, "run_times": {"this_property": ["r²SCAN single point with band energies, 21 runs (10 atoms, 192 k-points): from 6 s (bands at 93 k-points) to 2.0 min (bands at 1,769 k-points) on 16 vCPUs, summing to 16 min.", "BoltzTraP2, band interpolation and Boltzmann transport, 4 runs (10 atoms, 6 bands): from 6 s (93 irreducible k-points) to 23 s (1,910 irreducible k-points) on 4 vCPUs (AMD EPYC), summing to 44 s.", "BoltzTraP2, band interpolation and Boltzmann transport, 2 runs (10 atoms, 6 bands): 69 s (5,306 irreducible k-points) and 12 min (14,840 irreducible k-points) on 32 vCPUs.", "Together these used 11 vCPU-hours."]}}